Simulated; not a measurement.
{"pair": "Sc–Nb", "atomic_numbers": [21, 41], "series": ["Short-range repulsion between Sc and another atom", "Short-range repulsion between Nb and another atom"], "about": "The energy of two neutral atoms as they're pushed together, over that of the separate atoms in the same method. It sets how an ion scatters and slows in plasma etching, sputtering and implantation. Each value is that of the lowest electronic state found with the nuclei at rest. A real collision can be too fast to stay in that state, and can eject electrons, and in a solid the neighbours change the last few eV.", "method": "All-electron calculations in PySCF, spin-unrestricted, with scalar relativity (spin-free X2C), Gaussian nuclei, density fitting and no spin–orbit coupling. The basis is Dyall's uncontracted all-electron triple-zeta one, to which we added even-tempered diffuse functions, and d and f functions in its gaps. It has no counterpoise correction. Of the functionals, r²SCAN is the main one, and only ωB97M-V has a term for dispersion.", "search": "At each distance r²SCAN searched the spins and the numbers of filled σ, π, δ and φ orbitals, in the like double-zeta basis, with real orbitals and the symmetry C2v. It moved one electron at a time, tried the neighbouring distances' configurations and orbitals, and tried opposite spins on the two atoms. The other methods ranked up to twelve of its configurations within 2 eV of its lowest, in that basis. Its own lowest few and each of theirs were then run in the triple-zeta basis, where each method gives its lowest. They all start from r²SCAN's orbitals, so they can miss a state that it puts higher or lacks, as where Hartree–Fock would part the two spins further, or slide into another of the same symmetry. No solution's stability was tested, so one may be a saddle point, and too high. For each free atom, up to eight within 2 eV were run in every method. A d-block atom was also run from every high-spin filling of its s and d orbitals, and of their hybrids. Under about 100 eV, Hartree–Fock then made a like search of its own for the pair, and gives the lower of its two results. MP2 and CCSD(T) weren't run on that search's states.", "correlated_methods": "CCSD(T) is unrestricted MP2 in the triple-zeta basis, plus the difference between CCSD(T) and MP2 in the double-zeta one, without its highest empty orbitals. For the pair it's the lowest over the configurations that are lowest in r²SCAN, ωB97M-V or MP2. A run with an amplitude over 0.6 has broken down, and isn't counted, for the pair or for an atom. CCSD(T) also needs the same Hartree–Fock determinant in both bases. So under 100 eV it isn't given where a jump in the difference between their MP2 correlation energies suggests otherwise, as at about 0.2% of points. MP2 and CCSD(T) correlate the outer 34 of the 62 electrons, and are given only at distances where a gap still lies between those and the rest. In MP2 tests of four heavy pairs that freeze shallow shells, that raised the repulsion by up to 4% at 20 to 110 eV, and by up to 16% at a few eV.", "formulas": "ZBL, Kr–C and Molière aren't calculations of this pair. They're the general screened Coulomb formulas that simulators of sputtering and implantation use, with the last two on Firsov's screening length, as in SDTrimSP's manual (Mutzke et al., report IPP 2019-02).", "numerical_checks": "A sample of 89 pairs was searched again, about twice as widely. Atoms with open d shells are the hardest to search, and there is one such atom in 39 of those pairs, and two in 14. Of the sample's 1845 distances, the second search was over 0.05 eV lower at 5 (at worst by 0.08 eV, for Mg–La at 2.2 Å, or 4% of its energy of 2.11 eV), and the first at 4 (at worst by 0.12 eV, for Br–Zr at 2 Å, or 7.1% of its energy of -1.67 eV). At 24 test geometries of 12 pairs, a much finer grid, exact integrals on the same density, and dropping fewer nearly dependent functions each moved r²SCAN's repulsion by at most 0.004 eV, and at most 0.7%.", "lab_check": "This sort of pair hasn't been checked against measurements, which we have only for pairs of noble gases. Pairs of noble gases missed our check against 26 curves of 14 pairs, which were fitted to the scattering of fast beams between 1954 and 1974, and mostly come from one review (Leonas, Sov. Phys. Usp. 15, 266 (1973)). At the middles of those curves, from 0.4 to 78 eV, r²SCAN's closest approach is off by a mean 5.4% (the mark was 5%, the signed mean is +3.7% and the worst 13%), CCSD(T)'s by 5.4% and the ZBL formula's by 9.7%. In its changes between pairs, of a mean 0.61 Å, r²SCAN is off by 21% (the mark was a third), with the right sign in 219 of the 222 over 0.1 Å.", "doubts": ["Some of these results are doubtful; see the notes after them."], "free_atoms_in_r²SCAN": {"Sc": {"spin": 1, "highest_filled_level_eV": -3.69}, "Nb": {"spin": 5, "highest_filled_level_eV": -3.63}}, "energies_eV": [{"distance_Å": 0.25, "r²SCAN": 9067.8, "LDA": 9046.5, "PBE0": 9063.5, "ωB97M-V": 9068.7, "Hartree–Fock": 9079.4, "ZBL": 9135.8, "Kr–C": 9038.0, "Molière": 9020.9}, {"distance_Å": 0.3, "r²SCAN": 6007.9, "LDA": 5989.3, "PBE0": 6004.5, "ωB97M-V": 6009.0, "Hartree–Fock": 6019.7, "ZBL": 5934.9, "Kr–C": 5916.6, "Molière": 6107.6}, {"distance_Å": 0.35, "r²SCAN": 4118.7, "LDA": 4103.6, "PBE0": 4116.0, "ωB97M-V": 4119.4, "Hartree–Fock": 4128.8, "ZBL": 4023.6, "Kr–C": 4032.9, "Molière": 4328.0}, {"distance_Å": 0.4, "r²SCAN": 2841.1, "LDA": 2829.1, "PBE0": 2839.4, "ωB97M-V": 2841.9, "Hartree–Fock": 2848.9, "MP2": 2843.6, "CCSD(T)": 2844.8, "ZBL": 2820.3, "Kr–C": 2834.8, "Molière": 3167.3}, {"distance_Å": 0.45, "r²SCAN": 2032.3, "LDA": 2021.7, "PBE0": 2031.2, "ωB97M-V": 2032.9, "Hartree–Fock": 2040.1, "MP2": 2033.0, "CCSD(T)": 2034.7, "ZBL": 2030.5, "Kr–C": 2042.4, "Molière": 2372.5}, {"distance_Å": 0.5, "r²SCAN": 1497.8, "LDA": 1488.3, "PBE0": 1497.1, "ωB97M-V": 1498.4, "Hartree–Fock": 1507.0, "MP2": 1497.7, "CCSD(T)": 1500.1, "ZBL": 1494.4, "Kr–C": 1501.9, "Molière": 1808.0}, {"distance_Å": 0.6, "r²SCAN": 860.8, "LDA": 853.2, "PBE0": 860.4, "ωB97M-V": 861.4, "Hartree–Fock": 869.2, "MP2": 860.7, "CCSD(T)": 862.9, "ZBL": 852.4, "Kr–C": 853.3, "Molière": 1088.9}, {"distance_Å": 0.7, "r²SCAN": 517.1, "LDA": 511.1, "PBE0": 516.8, "ωB97M-V": 517.5, "Hartree–Fock": 524.9, "MP2": 516.8, "CCSD(T)": 518.9, "ZBL": 512.3, "Kr–C": 510.4, "Molière": 678.0}, {"distance_Å": 0.8, "r²SCAN": 308.8, "LDA": 303.5, "PBE0": 308.7, "ωB97M-V": 309.3, "Hartree–Fock": 317.1, "MP2": 307.9, "CCSD(T)": 310.3, "ZBL": 320.0, "Kr–C": 317.5, "Molière": 431.8}, {"distance_Å": 0.9, "r²SCAN": 186.3, "LDA": 181.7, "PBE0": 186.3, "ωB97M-V": 186.8, "Hartree–Fock": 194.4, "MP2": 185.3, "CCSD(T)": 187.6, "ZBL": 206.0, "Kr–C": 203.4, "Molière": 279.5}, {"distance_Å": 1.0, "r²SCAN": 116.7, "LDA": 112.8, "PBE0": 116.8, "ωB97M-V": 117.5, "Hartree–Fock": 124.6, "MP2": 115.8, "CCSD(T)": 118.2, "ZBL": 135.9, "Kr–C": 133.2, "Molière": 183.3}, {"distance_Å": 1.1, "r²SCAN": 73.14, "LDA": 69.71, "PBE0": 73.31, "ωB97M-V": 73.92, "Hartree–Fock": 80.93, "MP2": 72.22, "CCSD(T)": 74.53, "ZBL": 91.52, "Kr–C": 88.83, "Molière": 121.4}, {"distance_Å": 1.2, "r²SCAN": 45.58, "LDA": 42.26, "PBE0": 45.69, "ωB97M-V": 46.15, "Hartree–Fock": 53.15, "MP2": 44.47, "CCSD(T)": 46.8, "ZBL": 62.78, "Kr–C": 60.02, "Molière": 81.11}, {"distance_Å": 1.3, "r²SCAN": 27.59, "LDA": 24.5, "PBE0": 27.73, "ωB97M-V": 28.17, "Hartree–Fock": 34.96, "MP2": 26.39, "CCSD(T)": 28.68, "ZBL": 43.78, "Kr–C": 40.99, "Molière": 54.56}, {"distance_Å": 1.4, "r²SCAN": 15.92, "LDA": 13.02, "PBE0": 16.08, "ωB97M-V": 16.49, "Hartree–Fock": 23.0, "MP2": 14.66, "CCSD(T)": 16.84, "ZBL": 31.0, "Kr–C": 28.23, "Molière": 36.92}, {"distance_Å": 1.5, "r²SCAN": 8.435, "LDA": 5.717, "PBE0": 8.641, "ωB97M-V": 9.009, "Hartree–Fock": 15.19, "MP2": 7.259, "CCSD(T)": 9.21, "ZBL": 22.25, "Kr–C": 19.57, "Molière": 25.11}, {"distance_Å": 1.6, "r²SCAN": 3.8, "LDA": 1.251, "PBE0": 4.057, "ωB97M-V": 4.386, "Hartree–Fock": 10.21, "MP2": 2.789, "CCSD(T)": 4.501, "ZBL": 16.18, "Kr–C": 13.65, "Molière": 17.16}, {"distance_Å": 1.8, "r²SCAN": -0.315, "LDA": -2.598, "PBE0": 0.008, "ωB97M-V": 0.298, "Hartree–Fock": 5.16, "MP2": -1.136, "CCSD(T)": 0.109, "ZBL": 8.855, "Kr–C": 6.729, "Molière": 8.099}, {"distance_Å": 2.0, "r²SCAN": -1.689, "LDA": -3.65, "PBE0": -1.349, "ωB97M-V": -0.936, "Hartree–Fock": 2.765, "MP2": -2.431, "CCSD(T)": -1.314, "ZBL": 5.039, "Kr–C": 3.364, "Molière": 3.871}], "closest_approach": {"about": "The turning point of a head-on collision with that energy in the centre-of-mass frame, by interpolating each method's energies.", "values": [{"energy_eV": 1, "distance_Å": {"r²SCAN": 1.709, "LDA": 1.608, "PBE0": 1.726, "ωB97M-V": 1.743, "MP2": 1.666, "CCSD(T)": 1.737, "ZBL": 2.638, "Kr–C": 2.357, "Molière": 2.374}, "formulas'_errors_in_%_of_r²SCAN's_distance": {"ZBL": 54.4, "Kr–C": 37.9, "Molière": 38.9}, "of_the_methods_but_Hartree–Fock": {"spread_in_%_of_r²SCAN's_distance": 7.9, "against_ZBL": "all stop the atoms closer together"}}, {"energy_eV": 3, "distance_Å": {"r²SCAN": 1.625, "LDA": 1.553, "PBE0": 1.635, "ωB97M-V": 1.645, "Hartree–Fock": 1.973, "MP2": 1.594, "CCSD(T)": 1.647, "ZBL": 2.195, "Kr–C": 2.033, "Molière": 2.07}, "formulas'_errors_in_%_of_r²SCAN's_distance": {"ZBL": 35.0, "Kr–C": 25.1, "Molière": 27.3}, "of_the_methods_but_Hartree–Fock": {"spread_in_%_of_r²SCAN's_distance": 5.8, "against_ZBL": "all stop the atoms closer together"}}, {"energy_eV": 10, "distance_Å": {"r²SCAN": 1.475, "LDA": 1.436, "PBE0": 1.478, "ωB97M-V": 1.484, "Hartree–Fock": 1.606, "MP2": 1.457, "CCSD(T)": 1.487, "ZBL": 1.759, "Kr–C": 1.687, "Molière": 1.743}, "formulas'_errors_in_%_of_r²SCAN's_distance": {"ZBL": 19.2, "Kr–C": 14.4, "Molière": 18.2}, "of_the_methods_but_Hartree–Fock": {"spread_in_%_of_r²SCAN's_distance": 3.5, "against_ZBL": "all stop the atoms closer together"}}, {"energy_eV": 30, "distance_Å": {"r²SCAN": 1.284, "LDA": 1.264, "PBE0": 1.285, "ωB97M-V": 1.288, "Hartree–Fock": 1.337, "MP2": 1.276, "CCSD(T)": 1.291, "ZBL": 1.41, "Kr–C": 1.384, "Molière": 1.454}, "formulas'_errors_in_%_of_r²SCAN's_distance": {"ZBL": 9.8, "Kr–C": 7.8, "Molière": 13.2}, "of_the_methods_but_Hartree–Fock": {"spread_in_%_of_r²SCAN's_distance": 2.1, "against_ZBL": "all stop the atoms closer together"}}, {"energy_eV": 100, "distance_Å": {"r²SCAN": 1.033, "LDA": 1.025, "PBE0": 1.033, "ωB97M-V": 1.035, "Hartree–Fock": 1.051, "MP2": 1.031, "CCSD(T)": 1.036, "ZBL": 1.077, "Kr–C": 1.07, "Molière": 1.148}, "formulas'_errors_in_%_of_r²SCAN's_distance": {"ZBL": 4.3, "Kr–C": 3.6, "Molière": 11.1}, "of_the_methods_but_Hartree–Fock": {"spread_in_%_of_r²SCAN's_distance": 1.1, "against_ZBL": "all stop the atoms closer together"}}, {"energy_eV": 300, "distance_Å": {"r²SCAN": 0.806, "LDA": 0.802, "PBE0": 0.806, "ωB97M-V": 0.806, "Hartree–Fock": 0.811, "MP2": 0.805, "CCSD(T)": 0.807, "ZBL": 0.814, "Kr–C": 0.812, "Molière": 0.884}, "formulas'_errors_in_%_of_r²SCAN's_distance": {"ZBL": 1.1, "Kr–C": 0.8, "Molière": 9.7}, "of_the_methods_but_Hartree–Fock": {"spread_in_%_of_r²SCAN's_distance": 0.5, "against_ZBL": "all stop the atoms closer together"}}, {"energy_eV": 1000, "distance_Å": {"r²SCAN": 0.572, "LDA": 0.57, "PBE0": 0.572, "ωB97M-V": 0.572, "Hartree–Fock": 0.574, "MP2": 0.572, "CCSD(T)": 0.572, "ZBL": 0.57, "Kr–C": 0.571, "Molière": 0.618}, "formulas'_errors_in_%_of_r²SCAN's_distance": {"ZBL": -0.3, "Kr–C": -0.2, "Molière": 8.0}, "of_the_methods_but_Hartree–Fock": {"spread_in_%_of_r²SCAN's_distance": 0.3, "against_ZBL": "they disagree on the sign"}}, {"energy_eV": 3000, "distance_Å": {"r²SCAN": 0.3924, "LDA": 0.3918, "PBE0": 0.3923, "ωB97M-V": 0.3924, "Hartree–Fock": 0.3927, "ZBL": 0.391, "Kr–C": 0.3917, "Molière": 0.4091}, "formulas'_errors_in_%_of_r²SCAN's_distance": {"ZBL": -0.3, "Kr–C": -0.2, "Molière": 4.3}, "of_the_methods_but_Hartree–Fock": {"spread_in_%_of_r²SCAN's_distance": 0.2, "against_ZBL": "all stop the atoms farther apart"}}]}, "momentum_transfer_cross_section": {"about": "The classical scattering integral of 1 − cos θ over the impact area, at that energy in the centre-of-mass frame, by our own quadrature. A calculated curve counts only where it's positive, so the pair's attraction is left out. The nuclear stopping is the energy that the moving atom loses to one at rest, integrated over the impact area, and so is that area times half its loss in a head-on collision. It's for the elements' mean masses, and leaves out electronic stopping.", "values": [{"energy_eV": 100, "area_Å²": {"r²SCAN": 3.89, "LDA": 3.83, "PBE0": 3.89, "ωB97M-V": 3.91, "MP2": 3.88, "CCSD(T)": 3.92, "ZBL": 4.3, "Kr–C": 4.23, "Molière": 4.79}, "formulas'_errors_in_%_of_r²SCAN's_area": {"ZBL": 10.3, "Kr–C": 8.6, "Molière": 23.1}, "nuclear_stopping": {"Sc on Nb": {"energy_in_the_laboratory_eV": 148, "eV_Å²": {"r²SCAN": 254.0, "ZBL": 280.0}}, "Nb on Sc": {"energy_in_the_laboratory_eV": 307, "eV_Å²": {"r²SCAN": 525.0, "ZBL": 579.0}}}}, {"energy_eV": 300, "area_Å²": {"r²SCAN": 2.43, "LDA": 2.41, "PBE0": 2.43, "ωB97M-V": 2.44, "MP2": 2.43, "CCSD(T)": 2.44, "ZBL": 2.53, "Kr–C": 2.52, "Molière": 2.95}, "formulas'_errors_in_%_of_r²SCAN's_area": {"ZBL": 3.9, "Kr–C": 3.4, "Molière": 21.2}, "nuclear_stopping": {"Sc on Nb": {"energy_in_the_laboratory_eV": 445, "eV_Å²": {"r²SCAN": 476.0, "ZBL": 495.0}}, "Nb on Sc": {"energy_in_the_laboratory_eV": 920, "eV_Å²": {"r²SCAN": 984.0, "ZBL": 1020.0}}}}, {"energy_eV": 1000, "area_Å²": {"r²SCAN": 1.31, "LDA": 1.3, "PBE0": 1.31, "ωB97M-V": 1.31, "MP2": 1.31, "CCSD(T)": 1.31, "ZBL": 1.3, "Kr–C": 1.3, "Molière": 1.53}, "formulas'_errors_in_%_of_r²SCAN's_area": {"ZBL": -0.9, "Kr–C": -0.9, "Molière": 17.4}, "nuclear_stopping": {"Sc on Nb": {"energy_in_the_laboratory_eV": 1484, "eV_Å²": {"r²SCAN": 853.0, "ZBL": 845.0}}, "Nb on Sc": {"energy_in_the_laboratory_eV": 3067, "eV_Å²": {"r²SCAN": 1760.0, "ZBL": 1750.0}}}}, {"energy_eV": 3000, "area_Å²": {"r²SCAN": 0.643, "LDA": 0.64, "PBE0": 0.642, "ωB97M-V": 0.643, "ZBL": 0.638, "Kr–C": 0.641, "Molière": 0.728}, "formulas'_errors_in_%_of_r²SCAN's_area": {"ZBL": -0.7, "Kr–C": -0.3, "Molière": 13.2}, "nuclear_stopping": {"Sc on Nb": {"energy_in_the_laboratory_eV": 4452, "eV_Å²": {"r²SCAN": 1260.0, "ZBL": 1250.0}}, "Nb on Sc": {"energy_in_the_laboratory_eV": 9200, "eV_Å²": {"r²SCAN": 2600.0, "ZBL": 2580.0}}}}]}, "electronic_states": {"about": "In r²SCAN. The screening is the energy as a share of the bare nuclei's repulsion. The spin is the excess of electrons with one spin over those with the other, or 2S. Where S² is well over S(S + 1), the determinant mixes several spin states, and its spin needn't be the true ground state's. Other methods' spins are given where their lowest configuration's differs. A dipole is positive if the second atom's end is. The next configuration's energy is over the lowest's, and is given only where one that was run lies within 1 eV. It has to differ in its numbers of σ, π, δ or φ electrons, or of doubly filled orbitals.", "values": [{"distance_Å": 0.25, "screening": 0.183, "electrons": "24 σ, 26 π, 12 δ", "spin": 2, "S²": 2.45, "highest_filled_level_eV": -4.83, "dipole_D": 2.27, "next_configuration_eV": 0.33, "starts_tried": 21}, {"distance_Å": 0.3, "screening": 0.145, "electrons": "25 σ, 26 π, 11 δ", "spin": 4, "S²": 6.01, "highest_filled_level_eV": -5.59, "dipole_D": 1.68, "next_configuration_eV": 0.83, "starts_tried": 23}, {"distance_Å": 0.35, "screening": 0.116, "electrons": "27 σ, 26 π, 9 δ", "spin": 4, "S²": 6.01, "highest_filled_level_eV": -4.83, "dipole_D": -0.48, "next_configuration_eV": 0.5, "starts_tried": 20}, {"distance_Å": 0.4, "screening": 0.0917, "electrons": "27 σ, 26 π, 9 δ", "spin": 4, "S²": 6.01, "highest_filled_level_eV": -4.09, "dipole_D": -1.43, "spin_in_other_methods": {"MP2": 2, "CCSD(T)": 2}, "next_configuration_eV": 0.48, "starts_tried": 22}, {"distance_Å": 0.45, "screening": 0.0738, "electrons": "27 σ, 27 π, 8 δ", "spin": 2, "S²": 2.01, "highest_filled_level_eV": -4.91, "dipole_D": -1.77, "spin_in_other_methods": {"LDA": 0, "MP2": 0, "CCSD(T)": 0}, "next_configuration_eV": 0.11, "starts_tried": 18}, {"distance_Å": 0.5, "screening": 0.0604, "electrons": "26 σ, 28 π, 8 δ", "spin": 0, "S²": 0.0, "highest_filled_level_eV": -5.11, "dipole_D": 1.51, "starts_tried": 8}, {"distance_Å": 0.6, "screening": 0.0417, "electrons": "26 σ, 28 π, 8 δ", "spin": 0, "S²": 0.0, "highest_filled_level_eV": -4.75, "dipole_D": 2.48, "starts_tried": 7}, {"distance_Å": 0.7, "screening": 0.0292, "electrons": "26 σ, 28 π, 8 δ", "spin": 0, "S²": 0.0, "highest_filled_level_eV": -4.53, "dipole_D": 2.46, "starts_tried": 6}, {"distance_Å": 0.8, "screening": 0.0199, "electrons": "26 σ, 28 π, 8 δ", "spin": 0, "S²": 0.0, "highest_filled_level_eV": -5.89, "dipole_D": 2.2, "starts_tried": 6}, {"distance_Å": 0.9, "screening": 0.0135, "electrons": "26 σ, 28 π, 8 δ", "spin": 0, "S²": 0.0, "highest_filled_level_eV": -5.29, "dipole_D": 1.44, "starts_tried": 14}, {"distance_Å": 1.0, "screening": 0.00942, "electrons": "27 σ, 27 π, 8 δ", "spin": 2, "S²": 2.01, "highest_filled_level_eV": -4.44, "dipole_D": 0.62, "next_configuration_eV": 0.0, "starts_tried": 21}, {"distance_Å": 1.1, "screening": 0.00649, "electrons": "28 σ, 27 π, 7 δ", "spin": 2, "S²": 2.0, "highest_filled_level_eV": -4.08, "dipole_D": 0.69, "next_configuration_eV": 0.12, "starts_tried": 21}, {"distance_Å": 1.2, "screening": 0.00441, "electrons": "28 σ, 28 π, 6 δ", "spin": 0, "S²": 1.01, "highest_filled_level_eV": -4.15, "dipole_D": 0.31, "spin_in_other_methods": {"LDA": 2, "PBE0": 2, "ωB97M-V": 2, "Hartree–Fock": 2, "MP2": 2, "CCSD(T)": 2}, "next_configuration_eV": 0.15, "starts_tried": 20}, {"distance_Å": 1.3, "screening": 0.00289, "electrons": "28 σ, 28 π, 6 δ", "spin": 0, "S²": 1.01, "highest_filled_level_eV": -3.79, "dipole_D": -0.24, "spin_in_other_methods": {"LDA": 2, "PBE0": 2, "ωB97M-V": 2, "Hartree–Fock": 2, "MP2": 2, "CCSD(T)": 2}, "next_configuration_eV": 0.6, "starts_tried": 19}, {"distance_Å": 1.4, "screening": 0.0018, "electrons": "28 σ, 28 π, 6 δ", "spin": 0, "S²": 1.01, "highest_filled_level_eV": -3.49, "dipole_D": -0.75, "spin_in_other_methods": {"LDA": 2, "PBE0": 2, "ωB97M-V": 2, "Hartree–Fock": 2, "MP2": 2, "CCSD(T)": 2}, "next_configuration_eV": 0.57, "starts_tried": 17}, {"distance_Å": 1.5, "screening": 0.00102, "electrons": "28 σ, 28 π, 6 δ", "spin": 0, "S²": 1.01, "highest_filled_level_eV": -3.08, "dipole_D": -1.16, "spin_in_other_methods": {"LDA": 2, "PBE0": 2, "ωB97M-V": 2, "Hartree–Fock": 2, "MP2": 2, "CCSD(T)": 2}, "next_configuration_eV": 0.56, "starts_tried": 17}, {"distance_Å": 1.6, "screening": 0.00049, "electrons": "28 σ, 28 π, 6 δ", "spin": 0, "S²": 1.01, "highest_filled_level_eV": -2.85, "dipole_D": -1.48, "spin_in_other_methods": {"LDA": 2, "PBE0": 2, "ωB97M-V": 2, "Hartree–Fock": 2, "CCSD(T)": 2}, "next_configuration_eV": 0.55, "starts_tried": 19}, {"distance_Å": 1.8, "screening": -4.57e-05, "electrons": "28 σ, 28 π, 6 δ", "spin": 0, "S²": 1.01, "highest_filled_level_eV": -2.77, "dipole_D": -1.9, "spin_in_other_methods": {"LDA": 2, "PBE0": 2, "ωB97M-V": 2, "Hartree–Fock": 2, "MP2": 2, "CCSD(T)": 2}, "next_configuration_eV": 0.08, "starts_tried": 22}, {"distance_Å": 2.0, "screening": -0.000272, "electrons": "29 σ, 28 π, 5 δ", "spin": 2, "S²": 2.1, "highest_filled_level_eV": -3.84, "dipole_D": -1.85, "spin_in_other_methods": {"Hartree–Fock": 4, "MP2": 0}, "next_configuration_eV": 0.27, "starts_tried": 24}]}, "convergence_with_the_basis": [{"distance_Å": 0.4, "r²SCAN_eV": {"double_zeta": 2863.3, "triple_zeta": 2841.1, "quadruple_zeta": 2838.7}, "triple_over_quadruple_in_%": 0.1}, {"distance_Å": 0.8, "r²SCAN_eV": {"double_zeta": 313.1, "triple_zeta": 308.8, "quadruple_zeta": 307.9}, "triple_over_quadruple_in_%": 0.3}, {"distance_Å": 1.3, "r²SCAN_eV": {"double_zeta": 28.67, "triple_zeta": 27.59, "quadruple_zeta": 27.36}, "triple_over_quadruple_in_%": 0.8}, {"distance_Å": 1.6, "r²SCAN_eV": {"double_zeta": 4.169, "triple_zeta": 3.8, "quadruple_zeta": 3.744}, "triple_over_quadruple_in_%": 1.5}], "against_VASP": {"about": "How close VASP's PAW files can come. These are other runs than those above: r²SCAN without spin and with Fermi smearing of 0.3 eV, for the pair and its atoms, so that both codes treat spin and occupations alike. The values are free energies. VASP had its PBE-made files, a cubic box of 11 Å and the stated cutoff. Its error is against PySCF with all electrons, and includes those of its frozen cores, its overlapping spheres, its cutoff and its box, and that of PySCF's basis. The box's reached 3.5% in tests with Cs, at 3 eV. VASP's error is given as a percentage only where the all-electron repulsion is over 3 eV. A null is a run that didn't converge or finish, as VASP's may not where its spheres overlap far.", "values": [{"distance_Å": 0.9, "all_electrons_eV": 184.4, "VASP_eV": {"Sc and Nb_pv at 400 eV": 76.29, "Sc_sv and Nb_sv at 400 eV": 190.7, "Sc_sv_GW and Nb_sv_GW at 900 eV": 194.1}, "error_in_%": {"Sc and Nb_pv at 400 eV": -58.6, "Sc_sv and Nb_sv at 400 eV": 3.4, "Sc_sv_GW and Nb_sv_GW at 900 eV": 5.3}}, {"distance_Å": 1.0, "all_electrons_eV": 114.8, "VASP_eV": {"Sc and Nb_pv at 400 eV": 52.51, "Sc_sv and Nb_sv at 400 eV": 122.1, "Sc_sv_GW and Nb_sv_GW at 900 eV": 119.6}, "error_in_%": {"Sc and Nb_pv at 400 eV": -54.2, "Sc_sv and Nb_sv at 400 eV": 6.4, "Sc_sv_GW and Nb_sv_GW at 900 eV": 4.2}}, {"distance_Å": 1.1, "all_electrons_eV": 71.04, "VASP_eV": {"Sc and Nb_pv at 400 eV": 36.2, "Sc_sv and Nb_sv at 400 eV": 77.77, "Sc_sv_GW and Nb_sv_GW at 900 eV": 73.29}, "error_in_%": {"Sc and Nb_pv at 400 eV": -49.1, "Sc_sv and Nb_sv at 400 eV": 9.5, "Sc_sv_GW and Nb_sv_GW at 900 eV": 3.2}}, {"distance_Å": 1.2, "all_electrons_eV": 43.54, "VASP_eV": {"Sc and Nb_pv at 400 eV": 24.5, "Sc_sv and Nb_sv at 400 eV": 48.09, "Sc_sv_GW and Nb_sv_GW at 900 eV": 44.43}, "error_in_%": {"Sc and Nb_pv at 400 eV": -43.7, "Sc_sv and Nb_sv at 400 eV": 10.4, "Sc_sv_GW and Nb_sv_GW at 900 eV": 2.0}}, {"distance_Å": 1.3, "all_electrons_eV": 25.75, "VASP_eV": {"Sc and Nb_pv at 400 eV": 15.89, "Sc_sv and Nb_sv at 400 eV": 28.09, "Sc_sv_GW and Nb_sv_GW at 900 eV": 26.02}, "error_in_%": {"Sc and Nb_pv at 400 eV": -38.3, "Sc_sv and Nb_sv at 400 eV": 9.1, "Sc_sv_GW and Nb_sv_GW at 900 eV": 1.0}}, {"distance_Å": 1.4, "all_electrons_eV": 14.12, "VASP_eV": {"Sc and Nb_pv at 400 eV": 9.358, "Sc_sv and Nb_sv at 400 eV": 15.14, "Sc_sv_GW and Nb_sv_GW at 900 eV": 14.12}, "error_in_%": {"Sc and Nb_pv at 400 eV": -33.7, "Sc_sv and Nb_sv at 400 eV": 7.2, "Sc_sv_GW and Nb_sv_GW at 900 eV": 0.0}}, {"distance_Å": 1.5, "all_electrons_eV": 6.62, "VASP_eV": {"Sc and Nb_pv at 400 eV": 4.484, "Sc_sv and Nb_sv at 400 eV": 7.179, "Sc_sv_GW and Nb_sv_GW at 900 eV": 6.539}, "error_in_%": {"Sc and Nb_pv at 400 eV": -32.3, "Sc_sv and Nb_sv at 400 eV": 8.4, "Sc_sv_GW and Nb_sv_GW at 900 eV": -1.2}}, {"distance_Å": 1.6, "all_electrons_eV": 1.923, "VASP_eV": {"Sc and Nb_pv at 400 eV": 1.085, "Sc_sv and Nb_sv at 400 eV": 2.391, "Sc_sv_GW and Nb_sv_GW at 900 eV": 1.849}}, {"distance_Å": 1.8, "all_electrons_eV": -2.429, "VASP_eV": {"Sc and Nb_pv at 400 eV": -2.466, "Sc_sv and Nb_sv at 400 eV": -2.119, "Sc_sv_GW and Nb_sv_GW at 900 eV": -2.463}}, {"distance_Å": 2.0, "all_electrons_eV": -3.578, "VASP_eV": {"Sc and Nb_pv at 400 eV": -3.636, "Sc_sv and Nb_sv at 400 eV": -3.443, "Sc_sv_GW and Nb_sv_GW at 900 eV": -3.596}}, {"distance_Å": 2.2, "all_electrons_eV": -3.711, "VASP_eV": {"Sc and Nb_pv at 400 eV": -3.835, "Sc_sv and Nb_sv at 400 eV": -3.655, "Sc_sv_GW and Nb_sv_GW at 900 eV": -3.721}}]}, "notes_on_the_results": {"doubts": ["At 2 Å a coupled-cluster amplitude is over 0.25, so one determinant describes the pair poorly, and MP2 and CCSD(T) are less sure there.", "At 1.4, 1.5, 1.6 Å MP2 is over 1.5 eV and over 10% from CCSD(T), so its second order isn't enough there."]}, "run_times": ["a free atom's levels in PySCF, in r²SCAN and then Hartree–Fock, to choose its frozen core, 2 runs (1 atoms): 13 to 15 s each on 16 vCPUs (AMD EPYC).", "all-electron runs of a free atom in PySCF: a search of its configurations in r²SCAN, and then LDA, PBE0, ωB97M-V, Hartree–Fock, MP2 and CCSD(T), 2 runs (1 atoms): 42 to 364 s each on 16 vCPUs (AMD EPYC).", "all-electron runs of the pair at each distance in PySCF: a search of its configurations in r²SCAN, and then LDA, PBE0, ωB97M-V, Hartree–Fock, MP2 and CCSD(T) (2 atoms): 7,429 s on 32 vCPUs (AMD EPYC).", "a search of the pair's configurations, in all-electron Hartree–Fock in PySCF (2 atoms): 1,965 s on 16 vCPUs (Intel Xeon).", "all-electron runs of a free atom in PySCF, from each high-spin filling of its s and d orbitals: r²SCAN, LDA, PBE0, ωB97M-V, Hartree–Fock, MP2 and CCSD(T), 2 runs (1 atoms): 57 to 454 s each on 16 vCPUs (AMD EPYC, Intel Xeon).", "all-electron r²SCAN single points without spin in PySCF, of the pair and its atoms (2 atoms): 179 s on 16 vCPUs (AMD EPYC)."]}